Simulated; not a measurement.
{"formula": "CaTiWO6", "space_group": "P-31c", "property": "Seebeck coefficient against doping and temperature", "of": {"carriers": "holes"}, "method": {"name": "Boltzmann equation at a constant relaxation time, on r²SCAN's bands with spin–orbit coupling", "program": "The DFT code and BoltzTraP2 26.3.1", "known_error": "In our only tests with gaps over 1 eV in r²SCAN, on three oxides and TiCoSb, whose gaps reach 2.2 eV, it fell short of all 14 measured coefficients, typically by a third. Our checks add no k-points between the lines that a note describes, so a value can occasionally be off by several times what they show, above all where many bands cross near an edge, as in a supercell."}, "notes": ["Each mass is that of one parabolic band with as many holes and the same conductivity or Seebeck coefficient.", "The values without an axis are for grains of all orientations side by side.", "While one sign of carrier conducts, the coefficient depends on how the relaxation time changes with energy, and not on its length. The second set of values has scattering in proportion to the density of states, which in doped crystals missed measurements by more, nearly always falling short, and sometimes had the wrong sign.", "Doping only moves the Fermi level in the static crystal's bands, which is crude at 10²¹ per cm³. Phonon drag and polarons are left out, and whether the crystal can be so doped or so heated isn't calculated.", "The remaining notes are on the crystal's structure and ground state.", "In a wide-gap oxide of Ti, V, Nb, Ta, Mo or W, the gap in r²SCAN is typically 0 to 15% below the measured edge of absorption, by our tests."], "caution": "Some of these results are doubtful; see the notes after them.", "structure": {"cell": {"a": 5.125, "c": 9.985}, "sites": [["Ca", "2b", 0, 0, 0], ["Ti", "2c", "1/3", "2/3", 0.25], ["W", "2d", "2/3", "1/3", 0.25], ["O", "12i", 0.0057, 0.3752, 0.6435]], "relaxed_in": "r²SCAN", "starting_structure": "a calculated one from the Alexandria database"}, "values": {"net_doping_per_cm3": [1e+18, 1e+19, 1e+20, 1e+21], "seebeck_coefficient_microvolt_per_K": {"300 K": [745, 546, 349, 158], "600 K": [817, 618, 420, 225], "900 K": [863, 664, 466, 270]}, "seebeck_coefficient_with_scattering_by_density_of_states_microvolt_per_K": {"300 K": [700, 502, 306, 121], "600 K": [778, 579, 381, 186], "900 K": [826, 627, 429, 233]}, "seebeck_coefficient_by_axis_microvolt_per_K": {"a": {"300 K": [738, 539, 342, 152], "600 K": [819, 621, 423, 229], "900 K": [877, 678, 480, 286]}, "c": {"300 K": [754, 556, 358, 167], "600 K": [814, 616, 417, 219], "900 K": [844, 646, 447, 248]}}, "conductivity_over_relaxation_time_1e18_per_ohm_m_s": {"300 K": [0.0087, 0.087, 0.86, 7.8], "600 K": [0.0059, 0.059, 0.59, 5.5], "900 K": [0.0044, 0.044, 0.44, 4.1]}, "conductivity_over_relaxation_time_by_axis_1e18_per_ohm_m_s": {"a": {"300 K": [0.0074, 0.074, 0.73, 6.4], "600 K": [0.0049, 0.049, 0.48, 4.5], "900 K": [0.0038, 0.038, 0.37, 3.6]}, "c": {"300 K": [0.011, 0.11, 1.1, 11], "600 K": [0.008, 0.08, 0.79, 7.4], "900 K": [0.0056, 0.056, 0.56, 5.3]}}, "fermi_level_below_the_valence_band_top_eV": {"300 K": [-0.17, -0.11, -0.05, 0.03], "600 K": [-0.39, -0.27, -0.15, -0.02], "900 K": [-0.64, -0.46, -0.28, -0.09]}, "conductivity_mass_in_electron_masses": {"300 K": [3.2, 3.2, 3.3, 3.6], "600 K": [4.8, 4.8, 4.8, 5.2], "900 K": [6.4, 6.4, 6.5, 6.8]}, "seebeck_mass_in_electron_masses": {"300 K": [7.0, 7.0, 7.0, 6.6], "600 K": [6.1, 6.1, 6.1, 5.9], "900 K": [5.8, 5.8, 5.8, 5.7]}, "highest_power_factor_over_relaxation_time_1e10_W_per_m_K2_s": {"300 K": 20, "600 K": 28, "900 K": 30}, "doping_at_that_power_factor_per_cm3": {"300 K": 8e+20, "600 K": 1e+21, "900 K": 1e+21}, "seebeck_coefficient_at_that_power_factor_microvolt_per_K": {"300 K": 174, "600 K": 225, "900 K": 270}, "gap_of_these_bands_eV": 3.68}, "ground_state": {"method": "r²SCAN", "program": "dft", "energy_above_hull_meV_per_atom": 52, "magnetic_order": "none"}, "notes_on_the_results": {"notes": ["The bands have a gap of 3.68 eV, against a gap of 3.77 eV without spin–orbit coupling.", "Within 0.3 eV of their top, the valence bands have maxima at a point near k = (0.37, 0, 0) (6 valleys), at Γ (one valley, 0.11 eV lower), at a point near k = (0.67, −0.33, 0.11) (2 valleys, 0.13 eV lower), at Γ (one valley, 0.14 eV lower) and further off at other points. Here k is in the reciprocal axes of the conventional cell. Valleys with a barrier of under 15 meV between them count as one. Where two bands cross, the interpolation can make the crossing look like a valley.", "The sums count the calculated bands' states within 1.2 eV of the band edges, with BoltzTraP2's limit on the Fermi function's argument (fd._FD_XMAX) set to 60. For the second set, our script finds the mean squared velocity at each energy in bins of 0.005 meV, on up to eight randomly shifted k-meshes.", "BoltzTraP2 interpolated the bands from 264 k-points that symmetry leaves distinct, and misses further points near the edges by about 1 meV. The crystal's lattice planes lie up to 10.0 Å apart, so each k-point near a band edge was put on a line of 16 across the zone, at right angles to those planes. As a check, the sums were repeated with lines of half as many, and with a Fourier series that is smoother from one line to the next, each time with other random shifts. That changes the given tables of Seebeck coefficients and conductivities by 2% or less, with a coefficient's size taken as at least 86 μV/K and at most 500.", "The highest power factor is sought among the dopings of 10¹⁷ to 10²¹ per cm³ that give the coefficient the carriers' own sign, and leave the Fermi level within 0.5 eV of the gap. At 600 and 900 K it is still rising at one of those limits."]}, "run_times": {"this_property": ["r²SCAN+SOC single point with band energies, 2 runs (18 atoms, 48 k-points): 14 s (bands at 35 k-points) and 18 s (bands at 66 k-points) on 16 vCPUs (AMD EPYC).", "r²SCAN+SOC single point with band energies (18 atoms, 48 k-points, bands at 201 k-points): 2.2 min on 16 vCPUs (Intel Xeon).", "BoltzTraP2, band interpolation and Boltzmann transport, 3 runs (18 atoms, 26 bands): from 36 s (136 irreducible k-points) to 48 s (264 irreducible k-points) on 4 vCPUs (AMD EPYC), summing to 2.1 min.", "BoltzTraP2, band interpolation and search for valleys (18 atoms, 26 bands, 69 irreducible k-points): 2 s on 4 vCPUs (AMD EPYC).", "Together these used 53 vCPU-minutes."]}}